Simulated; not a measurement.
{"formula": "C6H8Li2O10S2", "space_group": "P-1", "property": "electric field gradients and quadrupole couplings", "method": {"name": "r²SCAN+rVV10", "program": "dft", "known_error": "In our tests on 74 crystals, 83 quadrupole couplings of various elements lay typically 10% from the measured ones, and within 25% four times in five, though small ones can be far off."}, "notes": ["The gradients are for atoms at rest. Vzz is the tensor's principal value of largest size. A coupling is the size of eQVzz/h, for the isotope's tabulated quadrupole moment Q (Stone, IAEA, INDC(NDS)-0833, 2021). A site's number counts its element's sites in the structure's order.", "Our tests had no ²H. Where water or a CH₃, NH₃ or NH₄ group turns, a measured coupling is an average, and can be far smaller.", "The remaining notes are on the crystal's structure and ground state.", "The gap in r²SCAN+rVV10 is typically 20 to 30% too narrow, by our tests."], "caution": "Some of these results are doubtful; see the notes after them.", "structure": {"cell": {"a": 7.586, "b": 8.741, "c": 9.22, "alpha": 83.01, "beta": 66.56, "gamma": 75.17}, "sites": [["Li", "2i", 0.211, 0.1374, 0.0598], ["Li", "2i", 0.2763, 0.4626, 0.0091], ["H", "2i", 0.028, 0.8132, 0.074], ["H", "2i", 0.1445, 0.9962, 0.8056], ["H", "2i", 0.1363, 0.2616, 0.7998], ["H", "2i", 0.2245, 0.104, 0.554], ["H", "2i", 0.2316, 0.5811, 0.3927], ["H", "2i", 0.3255, 0.3456, 0.4542], ["H", "2i", 0.341, 0.1666, 0.2881], ["H", "2i", 0.5037, 0.3496, 0.2922], ["C", "2i", 0.1837, 0.8695, 0.6319], ["C", "2i", 0.1865, 0.7204, 0.5865], ["C", "2i", 0.23, 0.9887, 0.5184], ["C", "2i", 0.2322, 0.6939, 0.4292], ["C", "2i", 0.2772, 0.9618, 0.3601], ["C", "2i", 0.279, 0.8126, 0.316], ["O", "2i", 0.0569, 0.3756, 0.1498], ["O", "2i", 0.1319, 0.891, 0.7856], ["O", "2i", 0.1146, 0.1738, 0.8764], ["O", "2i", 0.1613, 0.4269, 0.6526], ["O", "2i", 0.2514, 0.9027, 0.0447], ["O", "2i", 0.2915, 0.5489, 0.8003], ["O", "2i", 0.3032, 0.6222, 0.1144], ["O", "2i", 0.3167, 0.0748, 0.2481], ["O", "2i", 0.3897, 0.3037, 0.3482], ["O", "2i", 0.4305, 0.2454, 0.9559], ["S", "2i", 0.1421, 0.5697, 0.7312], ["S", "2i", 0.355, 0.7714, 0.1161]], "relaxed_in": "r²SCAN+rVV10", "starting_structure": "a measured one from the Crystallography Open Database"}, "values": {"sites": {"Li1": {"Vzz_1e21_V_per_m2": 0.08, "asymmetry": 0.54, "Vzz_axis": "at 43° to its shortest bond (to O)", "isotope": "7Li", "quadrupole_coupling_size_MHz": 0.078, "highest_NQR_line_MHz": 0.041}, "Li2": {"Vzz_1e21_V_per_m2": 0.118, "asymmetry": 0.26, "Vzz_axis": "at 72° to its shortest bond (to O)", "isotope": "7Li", "quadrupole_coupling_size_MHz": 0.114, "highest_NQR_line_MHz": 0.058}, "H1": {"Vzz_1e21_V_per_m2": 3.8, "asymmetry": 0.11, "isotope": "2H", "quadrupole_coupling_size_MHz": 0.262, "highest_NQR_line_MHz": 0.204}, "H2": {"Vzz_1e21_V_per_m2": 2.81, "asymmetry": 0.17, "isotope": "2H", "quadrupole_coupling_size_MHz": 0.194, "highest_NQR_line_MHz": 0.154}, "H3": {"Vzz_1e21_V_per_m2": 3.56, "asymmetry": 0.09, "isotope": "2H", "quadrupole_coupling_size_MHz": 0.246, "highest_NQR_line_MHz": 0.19}, "H4": {"Vzz_1e21_V_per_m2": 2.9, "asymmetry": 0.12, "isotope": "2H", "quadrupole_coupling_size_MHz": 0.201, "highest_NQR_line_MHz": 0.156}, "H5": {"Vzz_1e21_V_per_m2": 2.8, "asymmetry": 0.05, "isotope": "2H", "quadrupole_coupling_size_MHz": 0.193, "highest_NQR_line_MHz": 0.147}, "H6": {"Vzz_1e21_V_per_m2": 3.77, "asymmetry": 0.14, "isotope": "2H", "quadrupole_coupling_size_MHz": 0.261, "highest_NQR_line_MHz": 0.205}, "H7": {"Vzz_1e21_V_per_m2": 2.36, "asymmetry": 0.2, "isotope": "2H", "quadrupole_coupling_size_MHz": 0.163, "highest_NQR_line_MHz": 0.13}, "H8": {"Vzz_1e21_V_per_m2": 3.7, "asymmetry": 0.13, "isotope": "2H", "quadrupole_coupling_size_MHz": 0.256, "highest_NQR_line_MHz": 0.2}, "C1": {"Vzz_1e21_V_per_m2": -3.3, "asymmetry": 0.32}, "C2": {"Vzz_1e21_V_per_m2": 1.58, "asymmetry": 0.51}, "C3": {"Vzz_1e21_V_per_m2": 0.8, "asymmetry": 0.05}, "C4": {"Vzz_1e21_V_per_m2": 3.46, "asymmetry": 0.3}, "C5": {"Vzz_1e21_V_per_m2": -3.3, "asymmetry": 0.34}, "C6": {"Vzz_1e21_V_per_m2": 1.41, "asymmetry": 0.6}, "O1": {"Vzz_1e21_V_per_m2": 12.8, "asymmetry": 0.21, "isotope": "17O", "quadrupole_coupling_size_MHz": 7.94, "highest_NQR_line_MHz": 2.36}, "O2": {"Vzz_1e21_V_per_m2": 14.6, "asymmetry": 0.55, "isotope": "17O", "quadrupole_coupling_size_MHz": 9.02, "highest_NQR_line_MHz": 2.57}, "O3": {"Vzz_1e21_V_per_m2": -12.9, "asymmetry": 0.88, "isotope": "17O", "quadrupole_coupling_size_MHz": 8.0, "highest_NQR_line_MHz": 2.16}, "O4": {"Vzz_1e21_V_per_m2": 12.5, "asymmetry": 0.28, "isotope": "17O", "quadrupole_coupling_size_MHz": 7.76, "highest_NQR_line_MHz": 2.29}, "O5": {"Vzz_1e21_V_per_m2": 12.3, "asymmetry": 0.08, "isotope": "17O", "quadrupole_coupling_size_MHz": 7.64, "highest_NQR_line_MHz": 2.29}, "O6": {"Vzz_1e21_V_per_m2": 12.8, "asymmetry": 0.26, "isotope": "17O", "quadrupole_coupling_size_MHz": 7.9, "highest_NQR_line_MHz": 2.34}, "O7": {"Vzz_1e21_V_per_m2": 12.4, "asymmetry": 0.06, "isotope": "17O", "quadrupole_coupling_size_MHz": 7.69, "highest_NQR_line_MHz": 2.3}, "O8": {"Vzz_1e21_V_per_m2": 14.4, "asymmetry": 0.55, "isotope": "17O", "quadrupole_coupling_size_MHz": 8.91, "highest_NQR_line_MHz": 2.54}, "O9": {"Vzz_1e21_V_per_m2": -15.3, "asymmetry": 0.69, "isotope": "17O", "quadrupole_coupling_size_MHz": 9.45, "highest_NQR_line_MHz": 2.63}, "O10": {"Vzz_1e21_V_per_m2": 12.6, "asymmetry": 0.13, "isotope": "17O", "quadrupole_coupling_size_MHz": 7.8, "highest_NQR_line_MHz": 2.33}, "S1": {"Vzz_1e21_V_per_m2": -1.64, "asymmetry": 0.31, "isotope": "33S", "quadrupole_coupling_size_MHz": 2.76, "highest_NQR_line_MHz": 1.4}, "S2": {"Vzz_1e21_V_per_m2": -1.67, "asymmetry": 0.53, "isotope": "33S", "quadrupole_coupling_size_MHz": 2.8, "highest_NQR_line_MHz": 1.46}}}, "ground_state": {"method": "r²SCAN+rVV10", "program": "dft", "energy_above_hull_meV_per_atom": 125, "magnetic_order": "none"}, "notes_on_the_results": {"notes": ["Where the asymmetry is near 1, Vzz's sign and axis say little."]}, "run_times": {"this_property": ["r²SCAN+rVV10 single point with electric field gradients (56 atoms, 80 k-points): 24 s on 16 vCPUs (AMD EPYC)."]}}